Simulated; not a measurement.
{"formula": "Na3Bi2CrSe6", "space_group": "C2/m", "property": "electric field gradients and quadrupole couplings", "method": {"name": "r²SCAN+rVV10", "program": "dft", "known_error": "In our tests on 74 crystals, none a known magnet or with a U, 83 quadrupole couplings lay typically 10% from the measured ones, but small ones can be far off, and in four salts with nearly degenerate d orbitals Fe's Mössbauer splittings were mostly 1.6 to 3 times too large."}, "notes": ["The gradients are for atoms at rest. Vzz is the tensor's principal value of largest size. A coupling is the size of eQVzz/h, for the isotope's tabulated quadrupole moment Q (Stone, IAEA, INDC(NDS)-0833, 2021, and for Bi arXiv:2503.19488). A site's number counts its element's sites in the structure's order. The gradients are calculated with harder PAW data than usual, which can change the gradients at elements other than Bi by about a tenth.", "Spin–orbit coupling is left out, which can move the gradients at and beside Bi. In our tests it moved some heavy elements' by next to nothing, and Bi's in Bi₂Se₃ by over half.", "The gradients are those of the magnetic state, whose order, uneven filling of the orbitals or slight distortion can give a site a gradient or an asymmetry that the structure's symmetry forbids. Where it makes a site's atoms differ, the largest is given. An NQR line leaves out the hyperfine field of that order, which would split it.", "The remaining notes are on the crystal's structure and ground state.", "Without a U, the gap in r²SCAN+rVV10 of a compound with moments on an open d shell can be several times too narrow.", "r²SCAN+rVV10 can choose the wrong magnetic order, or give one to a crystal that really has none."], "caution": "Some of these results are doubtful; see the notes after them.", "values": {"sites": {"Na1": {"Vzz_1e21_V_per_m2": 0.84, "asymmetry": 0.68, "isotope": "23Na", "quadrupole_coupling_size_MHz": 2.12, "highest_NQR_line_MHz": 1.14}, "Na2": {"Vzz_1e21_V_per_m2": -0.44, "asymmetry": 0.15, "isotope": "23Na", "quadrupole_coupling_size_MHz": 1.1, "highest_NQR_line_MHz": 0.554}, "Bi": {"Vzz_1e21_V_per_m2": 3.25, "asymmetry": 0.24, "Vzz_axis": "at 67° to its shortest bond (to Se)", "isotope": "209Bi", "quadrupole_coupling_size_MHz": 33.1, "highest_NQR_line_MHz": 5.5}, "Cr": {"Vzz_1e21_V_per_m2": -0.53, "asymmetry": 0.38, "isotope": "53Cr", "quadrupole_coupling_size_MHz": 1.91, "highest_NQR_line_MHz": 0.979}, "Se1": {"Vzz_1e21_V_per_m2": -4.12, "asymmetry": 0.99}, "Se2": {"Vzz_1e21_V_per_m2": 3.3, "asymmetry": 0.87}}}, "structure": {"cell": {"a": 7.022, "b": 12.175, "c": 7.274, "beta": 109.05}, "sites": [["Na", "2a", 0, 0, 0], ["Na", "4g", 0, 0.3234, 0], ["Bi", "4h", 0, 0.165, 0.5], ["Cr", "2d", 0, 0.5, 0.5], ["Se", "4i", 0.2786, 0, 0.7268], ["Se", "8j", 0.2257, 0.3503, 0.7272]], "relaxed_in": "r²SCAN+rVV10", "starting_structure": "a calculated one from the Alexandria database"}, "ground_state": {"method": "r²SCAN+rVV10", "program": "dft", "energy_above_hull_meV_per_atom": 37, "magnetic_order": "ferromagnetic"}, "notes_on_the_results": {"notes": ["By Löwdin's projections, Bi's p orbital along the axis of Vzz holds 0.76 electrons, and the two across it 0.76 each on average. These counts move charge from anions to cations, so they compare only between sites with like neighbours, and to about 0.03 electron. In our tests an imbalance of under 0.2 electron followed the gradient poorly.", "Where the asymmetry is near 1, Vzz's sign and axis say little."]}, "run_times": {"this_property": ["r²SCAN+rVV10 single point with electric field gradients (12 atoms, 160 k-points, spin-polarised, 800 eV cutoff): 94 s on 16 vCPUs (Intel Xeon).", "r²SCAN+rVV10 single point (12 atoms, 160 k-points, spin-polarised): 48 s on 16 vCPUs (AMD EPYC).", "Together these used 38 vCPU-minutes."]}}